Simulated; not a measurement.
{"formula": "SmBi2O4Br", "space_group": "P4/mmm", "property": "band gap under pressure", "method": {"name": "r²SCAN, from cells of slightly less and more volume with the shape and atoms relaxed, at 0 K", "program": "our DFT code", "known_error": "In our tests of r²SCAN on nine mostly stiff crystals without moments, the gap's dE/d ln V was on average 1.0 eV from the measured one and its dE/dP 7 meV per GPa, though a soft crystal's error per GPa can be many times that; none of those tests used our PAW files with 4f in the core."}, "notes": ["With 4f held in the core, the band edges are those of the other electrons, and the real crystal may have a 4f level between them.", "The slopes leave out spin–orbit coupling, which can change them.", "The remaining notes are on the crystal's structure and ground state.", "Sm is calculated as trivalent, with its 4f electrons held in the core, so their moment and levels are left out. Its PAW file is pslibrary's, regenerated with an added f projector that was set by agreement with VASP.", "Sm's empty 4f level may really lie below the conduction band, and narrow the gap.", "The gap in r²SCAN is typically 20 to 30% too narrow, by our tests.", "With spin–orbit coupling a gap in r²SCAN is usually too narrow, so it needn't be nearer the real one than the gap without.", "The ground state's values with spin–orbit coupling are our DFT code's without it, plus the changes that VASP finds in r²SCAN, since our DFT code can't add it with our PAW files that hold 4f electrons in the core."], "caution": "The crystal's structure or ground state is in some doubt; see the notes after the results.", "structure": {"cell": {"a": 3.919, "c": 9.304}, "sites": [["Sm", "1a", 0, 0, 0], ["Bi", "2h", 0.5, 0.5, 0.2703], ["O", "4i", 0, 0.5, 0.1538], ["Br", "1b", 0, 0, 0.5]], "relaxed_in": "r²SCAN", "starting_structure": "a measured one from the Crystallography Open Database"}, "values": {"gap_slope_with_pressure_meV_per_GPa": -40.5, "gap_slope_with_log_volume_eV": 2.61, "least_direct_gap_slope_with_log_volume_eV": 2.03, "hydrostatic_bulk_modulus_GPa": 64.5}, "ground_state": {"method": "r²SCAN", "program": "our DFT code", "energy_above_hull_meV_per_atom": 0, "band_gap_eV": 1.72, "band_gap_with_spin_orbit_eV": 1.54, "magnetic_order_without_4f_moments": "none"}, "notes_on_the_results": {"notes": ["With 2% less and more volume (steps of 0.02 in ln V), and the shape and atoms relaxed, the pressure changes by +1.36 and −1.22 GPa, which is a bulk modulus of 64.5 GPa. Each 1% of volume changes a by 0.17% and c by 0.66%.", "The r²SCAN gap changes by −53 meV when squeezed and by +51 meV when stretched, so dE/d ln V is 2.61 eV and dE/dP is −40.5 meV per GPa.", "The least direct gap changes by −43 meV when squeezed and by +39 meV when stretched, so its dE/d ln V is 2.03 eV and its dE/dP is −31.5 meV per GPa.", "The remaining notes are on the crystal's structure and ground state.", "The ground state's band edges weren't searched for again with spin–orbit coupling, so its gap with that may be too wide."]}, "run_times": {"this_property": ["Our DFT code, r²SCAN relaxation in a fixed cell, 5 runs (8 atoms, 256 k-points): from 10 s (1 step) to 20 s (4 steps) on 4 vCPUs (AMD EPYC), summing to 73 s.", "Our DFT code, r²SCAN single point with band energies, 3 runs (8 atoms, 64 k-points, bands at 24 k-points): 7 to 8 s each on 4 vCPUs (AMD EPYC), summing to 23 s.", "Together these used 6.4 vCPU-minutes."]}}